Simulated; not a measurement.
{"formula": "Zn4V2O9", "space_group": "P-3c1", "property": "band gap under pressure", "method": {"name": "r²SCAN, from cells of slightly less and more volume with the shape and atoms relaxed, at 0 K", "program": "dft", "known_error": "In our tests of r²SCAN on nine mostly stiff crystals without moments, the gap's dE/d ln V was on average 1.0 eV from the measured one and its dE/dP 7 meV per GPa, though a soft crystal's error per GPa can be many times that."}, "notes": ["The remaining notes are on the crystal's structure and ground state.", "The gap in r²SCAN is typically 20 to 30% too narrow, by our tests."], "caution": "Some of these results are doubtful; see the notes after them.", "values": {"gap_slope_with_pressure_meV_per_GPa": -1.5, "gap_slope_with_log_volume_eV": 0.26, "least_direct_gap_slope_with_log_volume_eV": 0.26, "hydrostatic_bulk_modulus_GPa": 173}, "structure": {"cell": {"a": 5.062, "c": 13.608}, "sites": [["Zn", "4d", "1/3", "2/3", 0.0181], ["Zn", "4d", "1/3", "2/3", 0.2943], ["V", "4c", 0, 0, 0.1413], ["O", "6f", 0.2783, 0, 0.25], ["O", "12g", 0.0206, 0.3244, 0.914]], "relaxed_in": "r²SCAN", "starting_structure": "a calculated one from the Alexandria database"}, "ground_state": {"method": "r²SCAN", "program": "dft", "energy_above_hull_meV_per_atom": 62, "band_gap_eV": 1.64, "magnetic_order": "none"}, "notes_on_the_results": {"notes": ["With 2% less and more volume (steps of 0.02 in ln V), and the shape and atoms relaxed, the pressure changes by +3.67 and −3.23 GPa, which is a bulk modulus of 173 GPa. Each 1% of volume changes a by 0.30% and c by 0.40%.", "The r²SCAN gap changes by −5 meV when squeezed and by +6 meV when stretched, so dE/d ln V is 0.26 eV and dE/dP is −1.5 meV per GPa.", "The gap stays direct, so the least direct gap has nearly the same slope.", "A slope of under 1 eV in the volume is within the method's error, so even its sign is unsure.", "The remaining notes are on the crystal's structure and ground state.", "Another structure of this formula, a measured one (COD 2002364) in space group P2_1, lies 54 meV per atom below the crystal."]}, "run_times": {"this_property": ["r²SCAN relaxation in a fixed cell, 5 runs (30 atoms, 144 k-points): from 12 s (2 steps) to 22 s (6 steps) on 16 vCPUs (AMD EPYC), summing to 92 s.", "r²SCAN single point with band energies, 3 runs (30 atoms, 36 k-points, bands at 14 k-points): 15 to 16 s each on 4 vCPUs (AMD EPYC), summing to 47 s.", "Together these used 28 vCPU-minutes."]}}